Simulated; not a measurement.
{"formula": "ScZr3Sn2", "space_group": "P-4m2", "property": "electric field gradients and quadrupole couplings", "method": {"name": "r²SCAN", "program": "dft", "known_error": "In our tests on 74 crystals, none a known magnet or with a U, 83 quadrupole couplings lay typically 10% from the measured ones, but small ones can be far off, and in four salts with nearly degenerate d orbitals Fe's Mössbauer splittings were mostly 1.6 to 3 times too large."}, "notes": ["The gradients are for atoms at rest. Vzz is the tensor's principal value of largest size. A coupling is the size of eQVzz/h, for the isotope's tabulated quadrupole moment Q (Stone, IAEA, INDC(NDS)-0833, 2021). A site's number counts its element's sites in the structure's order.", "Spin–orbit coupling is left out, which can move the gradients at and beside Sn. In our tests it moved some heavy elements' by next to nothing, and Bi's in Bi₂Se₃ by over half.", "The gradients are those of the magnetic state, whose order, uneven filling of the orbitals or slight distortion can give a site a gradient or an asymmetry that the structure's symmetry forbids. Where it makes a site's atoms differ, the largest is given. An NQR line leaves out the hyperfine field of that order, which would split it.", "The remaining notes are on the crystal's structure and ground state.", "r²SCAN can give a metal moments that are too large, or that the real one lacks, and can choose the wrong order."], "caution": "Some of these results are doubtful; see the notes after them.", "values": {"sites": {"Sc": {"Vzz_1e21_V_per_m2": -0.54, "asymmetry": 0.0, "Vzz_axis": "along c", "isotope": "45Sc", "quadrupole_coupling_size_MHz": 2.85, "highest_NQR_line_MHz": 0.611}, "Zr1": {"Vzz_1e21_V_per_m2": -5.27, "asymmetry": 0.0, "isotope": "91Zr", "quadrupole_coupling_size_MHz": 22.4, "highest_NQR_line_MHz": 6.73}, "Zr2": {"Vzz_1e21_V_per_m2": -6.65, "asymmetry": 0.07, "isotope": "91Zr", "quadrupole_coupling_size_MHz": 28.3, "highest_NQR_line_MHz": 8.48}, "Sn": {"Vzz_1e21_V_per_m2": -3.43, "asymmetry": 0.15}}}, "structure": {"cell": {"a": 4.175, "c": 7.967}, "sites": [["Sc", "1a", 0, 0, 0], ["Zr", "1b", 0.5, 0.5, 0], ["Zr", "2g", 0, 0.5, 0.3517], ["Sn", "2g", 0, 0.5, 0.7229]], "relaxed_in": "r²SCAN", "starting_structure": "a calculated one from the Alexandria database"}, "ground_state": {"method": "r²SCAN", "program": "dft", "energy_above_hull_meV_per_atom": 69, "magnetic_order": "antiferromagnetic"}, "notes_on_the_results": {"notes": ["At Zr1, Zr2 and Sn, a coarser mesh of k-points may change the gradient by up to a quarter, or by 0.04 × 10²¹ V/m² where it is small."]}, "run_times": {"this_property": ["r²SCAN single point with electric field gradients, 2 runs (24 atoms, spin-polarised): 74 s (180 k-points) and 5.6 min (320 k-points) on 16 vCPUs."]}}